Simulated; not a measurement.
{"formula": "Y6AgS4", "space_group": "Cmcm", "property": "Bader charges", "method": {"name": "r²SCAN, with Bader's analysis of the density", "program": "our DFT code", "known_error": "In our tests on over 100 crystals, our DFT code's and VASP's mean charges of an element differed by 0.01 e in the median, and by about 0.3 e at most, in perchlorates, where our DFT code's match a calculation with all the electrons."}, "notes": ["Sites are numbered by element in the order of the structure's list, and are given only where an element's atoms differ by 0.05 e or more.", "A Bader charge is not an oxidation state: in a salt it's usually smaller, and in an alloy it also counts how the atoms share the space.", "Our own script averages the atoms' charges, and gives any maximum of the density on a bond between two like atoms of a non-metal or metalloid to those atoms.", "Electrons between the atoms, as in an electride, count as an atom's unless the density has a maximum there."], "values": {"mean_charges_e": {"Ag": -2.4, "Y": 1.55, "S": -1.73}, "charges_of_unlike_sites_e": {"Y1": 1.75, "Y2": 1.44, "Y3": 1.68, "Y4": 1.39, "S1": -1.76, "S2": -1.7}, "mean_basin_volumes_Å3": {"Ag": 40.4, "Y": 17.8, "S": 27.0}}, "structure": {"cell": {"a": 3.915, "b": 12.893, "c": 20.224}, "sites": [["Ag", "4c", 0, 0.1607, 0.25], ["Y", "4a", 0, 0, 0], ["Y", "4c", 0, 0.8365, 0.25], ["Y", "8f", 0, 0.2732, 0.086], ["Y", "8f", 0, 0.4532, 0.6616], ["S", "8f", 0, 0.0898, 0.622], ["S", "8f", 0, 0.3612, 0.5389]], "relaxed_in": "r²SCAN", "starting_structure": "a calculated one from the Alexandria database"}, "ground_state": {"method": "r²SCAN", "program": "our DFT code", "energy_above_hull_meV_per_atom": 0, "magnetic_order": "none"}, "run_times": {"this_property": ["Our DFT code, r²SCAN single point with Bader charges (22 atoms, 216 k-points): 28 s on 16 vCPUs (AMD EPYC)."]}}